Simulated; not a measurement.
{"series": "infrared bands: dissociative adsorption, as the site's atoms change (reaction: SiH₄(g) → SiH₃* + H*; crystal: Si; face: (001)-2×1; cover of the other sites: none; site: the two atoms of one dimer)", "what_changes": "the site's atoms", "about": "These values are gathered from the members' own records, and the series may have further members that aren't given here. A pair of members is compared in the methods that have both. The methods disagree on it if two put it in opposite orders, each by more than any stated margin, and it's otherwise too close to tell if one is within that margin. Signs are counted likewise. A percentage is null where the mean size is within the margin. Agreement between methods doesn't show that they're right.", "quantities": [{"quantity": "the harmonic wavenumber of the mean M–H stretch of MH₃, after the step, in cm⁻¹", "methods_and_checks": ["Plane-wave PAW DFT on slabs in VASP 6.6.1, with each method's force constants at its own minimum, for the atoms around the named group alone. In the quantity's name, M stands for an added group's central atom, A for one of the face's own atoms other than C, N, O or a chalcogen, and Hal for a halogen. A mean is over r²SCAN+rVV10's modes of that motion, by our code's assignment, whatever their phase or intensity, so neither it nor a highest mode need be where a member's band peaks. The other methods' modes are matched to those. Anharmonicity, which these values lack, lowers a stretch of H by about 4%, or more if it's hydrogen-bonded. Against 31 measured bands of groups on semiconductors, r²SCAN+rVV10's wavenumbers (with anharmonicity for stretches of H, and otherwise harmonic) are a median 0.6% off, or 12 cm⁻¹, with 12 too high. 30 are within 6%, and the worst is 7% off. Of 23 differences of 20 cm⁻¹ or more between like bands, 23 have the right sign, and their median error is 30%. That passed our marks, which were a median of 2.5%, nine in ten within 6%, four signs in five, and differences to 50%."], "members": [{"member": "at the two atoms of one dimer (bare Si and bare C)", "note": "Here it's the mean Si–H stretch of SiH₃ on C.", "r²SCAN+rVV10": 2196.0, "rev-vdW-DF2": 2126.0, "PBEsol": 2129.0}, {"member": "at the two atoms of one dimer (bare Si and bare Si)", "note": "Here it's the mean Si–H stretch of SiH₃ on Si.", "r²SCAN+rVV10": 2205.0, "rev-vdW-DF2": 2132.0, "PBEsol": 2142.0}, {"member": "at the two atoms of one dimer (bare Si and bare Sn)", "note": "Here it's the mean Si–H stretch of SiH₃ on Sn.", "r²SCAN+rVV10": 2217.0, "rev-vdW-DF2": 2144.0, "PBEsol": 2153.0}], "agreement": {"margin": 10.0, "all methods": {"on_each_member's_sign": {"agree": 3, "disagree": 0}, "on_each_pair's_order": {"agree": 2, "disagree": 0, "too_close_to_tell": 1}}, "rev-vdW-DF2 against r²SCAN+rVV10": {"on_each_member's_sign": {"agree": 3, "disagree": 0}, "on_each_pair's_order": {"agree": 2, "disagree": 0, "too_close_to_tell": 1}, "mean_difference": -72.0, "mean_absolute_difference_as_percent_of_the_mean_size": 3.3, "mean_absolute_difference_in_changes_between_members_as_percent_of_their_mean_size": 14.3}, "PBEsol against r²SCAN+rVV10": {"on_each_member's_sign": {"agree": 3, "disagree": 0}, "on_each_pair's_order": {"agree": 2, "disagree": 0, "too_close_to_tell": 1}, "mean_difference": -64.7, "mean_absolute_difference_as_percent_of_the_mean_size": 2.9, "mean_absolute_difference_in_changes_between_members_as_percent_of_their_mean_size": 19.0}}}, {"quantity": "the harmonic wavenumber of the mean A–H stretch of AH, after the step, in cm⁻¹", "methods_and_checks": ["Plane-wave PAW DFT on slabs in VASP 6.6.1, with each method's force constants at its own minimum, for the atoms around the named group alone. In the quantity's name, M stands for an added group's central atom, A for one of the face's own atoms other than C, N, O or a chalcogen, and Hal for a halogen. A mean is over r²SCAN+rVV10's modes of that motion, by our code's assignment, whatever their phase or intensity, so neither it nor a highest mode need be where a member's band peaks. The other methods' modes are matched to those. Anharmonicity, which these values lack, lowers a stretch of H by about 4%, or more if it's hydrogen-bonded. Against 31 measured bands of groups on semiconductors, r²SCAN+rVV10's wavenumbers (with anharmonicity for stretches of H, and otherwise harmonic) are a median 0.6% off, or 12 cm⁻¹, with 12 too high. 30 are within 6%, and the worst is 7% off. Of 23 differences of 20 cm⁻¹ or more between like bands, 23 have the right sign, and their median error is 30%. That passed our marks, which were a median of 2.5%, nine in ten within 6%, four signs in five, and differences to 50%."], "members": [{"member": "at the two atoms of one dimer (bare Si and bare C)", "note": "Here it's the mean Si–H stretch of SiH on C and two Si.", "r²SCAN+rVV10": 2149.0, "rev-vdW-DF2": 2071.0, "PBEsol": 2075.0}, {"member": "at the two atoms of one dimer (bare Si and bare Si)", "note": "Here it's the mean Si–H stretch of SiH on three Si.", "r²SCAN+rVV10": 2158.0, "rev-vdW-DF2": 2075.0, "PBEsol": 2087.0}, {"member": "at the two atoms of one dimer (bare Si and bare Sn)", "note": "Here it's the mean Si–H stretch of SiH on two Si and Sn.", "r²SCAN+rVV10": 2161.0, "rev-vdW-DF2": 2080.0, "PBEsol": 2094.0}], "agreement": {"margin": 10.0, "all methods": {"on_each_member's_sign": {"agree": 3, "disagree": 0}, "on_each_pair's_order": {"agree": 0, "disagree": 0, "too_close_to_tell": 3}}, "rev-vdW-DF2 against r²SCAN+rVV10": {"on_each_member's_sign": {"agree": 3, "disagree": 0}, "on_each_pair's_order": {"agree": 0, "disagree": 0, "too_close_to_tell": 3}, "mean_difference": -80.7, "mean_absolute_difference_as_percent_of_the_mean_size": 3.7, "mean_absolute_difference_in_changes_between_members_as_percent_of_their_mean_size": null}, "PBEsol against r²SCAN+rVV10": {"on_each_member's_sign": {"agree": 3, "disagree": 0}, "on_each_pair's_order": {"agree": 1, "disagree": 0, "too_close_to_tell": 2}, "mean_difference": -70.7, "mean_absolute_difference_as_percent_of_the_mean_size": 3.3, "mean_absolute_difference_in_changes_between_members_as_percent_of_their_mean_size": null}}}, {"quantity": "the harmonic wavenumber of the mean umbrella of MH₃, after the step, in cm⁻¹", "methods_and_checks": ["Plane-wave PAW DFT on slabs in VASP 6.6.1, with each method's force constants at its own minimum, for the atoms around the named group alone. In the quantity's name, M stands for an added group's central atom, A for one of the face's own atoms other than C, N, O or a chalcogen, and Hal for a halogen. A mean is over r²SCAN+rVV10's modes of that motion, by our code's assignment, whatever their phase or intensity, so neither it nor a highest mode need be where a member's band peaks. The other methods' modes are matched to those. Anharmonicity, which these values lack, lowers a stretch of H by about 4%, or more if it's hydrogen-bonded. Against 31 measured bands of groups on semiconductors, r²SCAN+rVV10's wavenumbers (with anharmonicity for stretches of H, and otherwise harmonic) are a median 0.6% off, or 12 cm⁻¹, with 12 too high. 30 are within 6%, and the worst is 7% off. Of 23 differences of 20 cm⁻¹ or more between like bands, 23 have the right sign, and their median error is 30%. That passed our marks, which were a median of 2.5%, nine in ten within 6%, four signs in five, and differences to 50%."], "members": [{"member": "at the two atoms of one dimer (bare Si and bare C)", "note": "Here it's the mean umbrella of SiH₃ on C.", "r²SCAN+rVV10": 926.0, "rev-vdW-DF2": 893.0, "PBEsol": 867.0}, {"member": "at the two atoms of one dimer (bare Si and bare Si)", "note": "Here it's the mean umbrella of SiH₃ on Si.", "r²SCAN+rVV10": 858.0, "rev-vdW-DF2": 829.0, "PBEsol": 804.0}, {"member": "at the two atoms of one dimer (bare Si and bare Sn)", "note": "Here it's the mean umbrella of SiH₃ on Sn.", "r²SCAN+rVV10": 835.0, "rev-vdW-DF2": 807.0, "PBEsol": 786.0}], "agreement": {"margin": 10.0, "all methods": {"on_each_member's_sign": {"agree": 3, "disagree": 0}, "on_each_pair's_order": {"agree": 3, "disagree": 0}}, "rev-vdW-DF2 against r²SCAN+rVV10": {"on_each_member's_sign": {"agree": 3, "disagree": 0}, "on_each_pair's_order": {"agree": 3, "disagree": 0}, "mean_difference": -30.0, "mean_absolute_difference_as_percent_of_the_mean_size": 3.4, "mean_absolute_difference_in_changes_between_members_as_percent_of_their_mean_size": 5.5}, "PBEsol against r²SCAN+rVV10": {"on_each_member's_sign": {"agree": 3, "disagree": 0}, "on_each_pair's_order": {"agree": 3, "disagree": 0}, "mean_difference": -54.0, "mean_absolute_difference_as_percent_of_the_mean_size": 6.2, "mean_absolute_difference_in_changes_between_members_as_percent_of_their_mean_size": 11.0}}}]}